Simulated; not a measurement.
{"title": "H₂(g) + Cl* → H* + HCl(g), at a surface Ga atom at the trench's edge on GaAs(001)-β2(2×4)", "sort": "exchange with a surface group", "process": "epitaxy on GaAs from the vapour, or its doping, pretreatment or contamination", "equation": "H₂(g) + Cl* → H* + HCl(g)", "surface": "GaAs(001)-β2(2×4): two As dimers on top and one in a trench. It is clean but for the reacting site. The site is a threefold atom at the trench's edge and the dimer atom that it bears (Ga and As), of which the first bears Cl and the second H. The step takes place at the first of those two atoms. In the equation, * marks a group on the surface.", "molecules": ["hydrogen"], "series": [{"series": "exchange with a surface group, as the reaction changes (crystal: GaAs; face: (001)-β2(2×4); cover of the other sites: none; other atom's group: H; at a surface Ga atom at the trench's edge)", "what_changes": "the reaction", "here": "H₂(g) + Cl* → H* + HCl(g)"}, {"series": "exchange with a surface group, as the crystal changes (reaction: H₂(g) + Cl* → H* + HCl(g); face: (001)-β2(2×4); cover of the other sites: none; site: a threefold atom at the trench's edge and the dimer atom that it bears; other atom's group: H)", "what_changes": "the crystal", "here": "GaAs, at a surface Ga atom at the trench's edge"}], "method": {"slab": "The slab has 7 atomic layers, and was built at the bulk's r²SCAN+rVV10 lattice constants. Its lowest two layers are held, as is the underside's ending of H on three dangling bonds in four. The top's reconstruction and cover were chosen, and weren't tested against others. For this record DFT relaxed all but the 56 held atoms of the slab's 126 (Ga₄₄As₅₆H₂₅Cl), in a periodic cell of 15.97 by 15.97 Å at 90° (2.55 nm²) that is 25 Å high.", "dft": "Plane-wave PAW DFT in our DFT code, with a cutoff of 510 eV (around which the plane waves fade out), the single k-point (0.25, 0.25), Gaussian smearing of 0.02 eV and a dipole correction. Each gas is one molecule in a box, at the same cutoff. Structures were converged on r²SCAN+rVV10's own forces, to 0.03 eV/Å unless a doubt says otherwise, by our optimiser, in which a learned potential only chooses the next point. Each energy is then a single point with a search for lower electronic states, magnetic ones included. The values in HSE06-D3(BJ), rev-vdW-DF2, RPBE and ωB97M-V are such single points on r²SCAN+rVV10's structures, and not those methods' own minima or saddles. RPBE has no dispersion term, so can put a state that dispersion binds, as it does a large adsorbed molecule, far too high.", "search": "Paths were searched with the potential PET-MAD (PET-MAD-S 1.6, learned from r²SCAN without spin), with D3(BJ) added. From 1 choice of reacting atoms it relaxed 101 poses with the bonds half made, tried to climb from 9 of them to saddles, and drove the bonds from 10 other starts, and found 9 paths, repeats included. One of the lowest paths was then tried in DFT. Each saddle has a negative curvature in DFT, and was followed down on both sides. A lower path, or another reaction altogether, may exist. Any barrier between the gas and the path's start wasn't searched for in DFT.", "zero_point_terms": "They are harmonic, from the vibrations of 8 atoms at and around the reacting bonds, with all the others held. Each is for r²SCAN+rVV10's own states, and needn't suit a method whose value is between others.", "warnings": "The optimiser's points go through the program's interface for dynamics, which can warn of a trajectory's energy whenever the search jumps to an unrelated structure. A real change of electronic state at a given structure shows against its single point, and is then listed as a doubt."}, "known_errors": ["This sort of step hasn't been checked against measurements. Where 17 of our saddles' energies from the gas were set against experiments, mostly for small molecules on silicon and metals, r²SCAN+rVV10 was off by 0.38 eV on average (70% of their mean size), and too low in 16. On the same structures the error was 0.30 eV (55%) in rev-vdW-DF2, 0.28 eV (51%) in RPBE.", "In 94 random steps of this kind, a second search with two to four times the tries found a path more than 0.1 eV lower, or one with no barrier, in 6, where barriers averaged 1.0 eV. Six slower ones hadn't ended, and neither search can find a mechanism that wasn't among its routes.", "On our structures, mostly of non-metals, VASP's single points repeated 133 of r²SCAN+rVV10's barriers to 0.008 eV on average (1% of their mean size), and 159 reaction energies to 0.012 eV (1%). A finer k-mesh moved such values by under 0.01 eV on average (under 1%), and by 0.17 eV at most.", "Energies are electronic ones, extrapolated to no smearing, with no zero-point, thermal or entropy terms and no spin–orbit coupling. They hold for this slab and coverage, and the slab's size wasn't varied for this case."], "reacting_bonds": {"site_and_mechanism": "the molecule's H atom bonds to the surface group's Cl atom, and the rest of the molecule stays on the surface", "bonds_to_form": ["H128–Cl126"], "bonds_to_break": ["H127–H128"], "pairs_that_the_search_drew_together": ["H127–Ga14"], "bonds_free_to_break_or_stay": ["Ga14–Cl126"]}, "outcome": "One saddle was found on the path.", "values": [{"quantity": "barrier", "definition": "The energy of the saddle less that of the adsorbed complex. The path itself starts 0.05 eV above the latter, and no barrier between those two was calculated.", "eV": {"r²SCAN+rVV10": 1.5, "HSE06-D3(BJ)": 1.52, "rev-vdW-DF2": 1.36, "RPBE": 1.69, "ωB97M-V": 1.64}, "agreement": "The slab's 4 methods with dispersion span 0.28 eV, or 19% of r²SCAN+rVV10's value.", "zero_point_term_to_add_eV": {"r²SCAN+rVV10": 0.02}}, {"quantity": "saddle's energy from the gas", "definition": "The energy of the saddle less that of the reactants apart. It's negative where the saddle lies below the gas's level.", "eV": {"r²SCAN+rVV10": 1.39, "HSE06-D3(BJ)": 1.38, "rev-vdW-DF2": 1.29, "RPBE": 1.77, "ωB97M-V": 1.49}, "agreement": "The slab's 4 methods with dispersion agree on the sign, and span 0.20 eV, or 14% of r²SCAN+rVV10's value. RPBE, without dispersion, has the same sign as r²SCAN+rVV10.", "zero_point_term_to_add_eV": {"r²SCAN+rVV10": 0.09}}, {"quantity": "reverse barrier", "definition": "The energy of the saddle less that of the path's end.", "eV": {"r²SCAN+rVV10": 0.83, "HSE06-D3(BJ)": 0.86, "rev-vdW-DF2": 0.66, "RPBE": 0.93, "ωB97M-V": 0.87}, "agreement": "The slab's 4 methods with dispersion span 0.21 eV, or 25% of r²SCAN+rVV10's value.", "zero_point_term_to_add_eV": {"r²SCAN+rVV10": 0.02}}, {"quantity": "largest rise", "definition": "Each method's own largest rise from one state to a later one, between the reactants and the products, among the states that it calculated. In r²SCAN+rVV10 it's from the adsorbed complex to the saddle.", "eV": {"r²SCAN+rVV10": 1.5, "HSE06-D3(BJ)": 1.52, "rev-vdW-DF2": 1.36, "RPBE": 1.77, "ωB97M-V": 1.64}, "agreement": "The slab's 4 methods with dispersion span 0.28 eV, or 19% of r²SCAN+rVV10's value.", "zero_point_term_to_add_eV": {"r²SCAN+rVV10": 0.02}}, {"quantity": "adsorption energy", "definition": "The energy of the adsorbed complex less that of the reactants apart. It's negative where the gas binds, before it reacts. Only places near the reacting sites were searched.", "eV": {"r²SCAN+rVV10": -0.11, "HSE06-D3(BJ)": -0.14, "rev-vdW-DF2": -0.08, "RPBE": 0.08, "ωB97M-V": -0.15}, "agreement": "The slab's 4 methods with dispersion agree on the sign, and span 0.07 eV, or 64% of r²SCAN+rVV10's value. RPBE, without dispersion, has the opposite sign to r²SCAN+rVV10.", "zero_point_term_to_add_eV": {"r²SCAN+rVV10": 0.07}}, {"quantity": "reaction energy", "definition": "The energy of the products apart less that of the reactants apart. It's negative where the step releases energy. The surface after was relaxed from this path's end, and may not be in its lowest form.", "eV": {"r²SCAN+rVV10": 1.13, "HSE06-D3(BJ)": 1.12, "rev-vdW-DF2": 1.11, "RPBE": 0.91, "ωB97M-V": 1.07}, "agreement": "The slab's 4 methods with dispersion agree on the sign, and span 0.06 eV, or 5% of r²SCAN+rVV10's value. RPBE, without dispersion, has the same sign as r²SCAN+rVV10.", "zero_point_term_to_add_eV": {"r²SCAN+rVV10": 0.06}}, {"quantity": "reaction energy before anything leaves", "definition": "The energy of the path's end less that of the reactants apart.", "eV": {"r²SCAN+rVV10": 0.56, "HSE06-D3(BJ)": 0.52, "rev-vdW-DF2": 0.63, "RPBE": 0.84, "ωB97M-V": 0.61}, "agreement": "The slab's 4 methods with dispersion agree on the sign, and span 0.11 eV, or 20% of r²SCAN+rVV10's value. RPBE, without dispersion, has the same sign as r²SCAN+rVV10.", "zero_point_term_to_add_eV": {"r²SCAN+rVV10": 0.07}}, {"quantity": "desorption energy of what leaves", "definition": "The energy of the products apart less that of the path's end. It includes the surface's relaxation afterwards, and no barrier to it was searched for.", "eV": {"r²SCAN+rVV10": 0.56, "HSE06-D3(BJ)": 0.6, "rev-vdW-DF2": 0.47, "RPBE": 0.07, "ωB97M-V": 0.45}, "agreement": "The slab's 4 methods with dispersion agree on the sign, and span 0.15 eV, or 27% of r²SCAN+rVV10's value. RPBE, without dispersion, has the same sign as r²SCAN+rVV10.", "zero_point_term_to_add_eV": {"r²SCAN+rVV10": -0.01}}], "rate_constants": {"about": "log₁₀ of rates in s⁻¹ over one saddle at one site, by harmonic transition-state theory. Each takes its method's energies, and r²SCAN+rVV10's quantum vibrations of the atoms that the zero-point terms cover, with those under 50 cm⁻¹ raised to that. The spread is that of the methods with dispersion. It isn't the whole error, since tunnelling, other paths, anharmonic motion and the other atoms' entropy are left out. None is given where a barrier is too low for the theory, or from a molecule that the method binds by under 3kT. They haven't been checked against measurements, and aren't rates of growth or etching.", "tables": [{"of": "From the gas over the saddle. It's for a free site and an ideal gas at 1 Torr, and holds while adsorbed molecules mostly desorb again. None is given where they would mostly fill the site.", "rates": [{"celsius": 400, "log10_per_second": {"r²SCAN+rVV10": -7.0, "HSE06-D3(BJ)": -6.9, "rev-vdW-DF2": -6.2, "RPBE": -9.8, "ωB97M-V": -7.7}, "spread_in_decades": 1.5}, {"celsius": 550, "log10_per_second": {"r²SCAN+rVV10": -5.0, "HSE06-D3(BJ)": -4.9, "rev-vdW-DF2": -4.4, "RPBE": -7.3, "ωB97M-V": -5.6}, "spread_in_decades": 1.2}, {"celsius": 700, "log10_per_second": {"r²SCAN+rVV10": -3.7, "HSE06-D3(BJ)": -3.6, "rev-vdW-DF2": -3.1, "RPBE": -5.6, "ωB97M-V": -4.1}, "spread_in_decades": 1.0}]}, {"of": "Backwards from the path's end over the saddle. The molecule can desorb instead, so this doesn't rank gases by how readily they react.", "rates": [{"celsius": 400, "log10_per_second": {"r²SCAN+rVV10": 6.2, "HSE06-D3(BJ)": 6.0, "rev-vdW-DF2": 7.6, "RPBE": null, "ωB97M-V": 5.9}, "spread_in_decades": 1.7}, {"celsius": 550, "log10_per_second": {"r²SCAN+rVV10": 7.4, "HSE06-D3(BJ)": 7.3, "rev-vdW-DF2": 8.5, "RPBE": null, "ωB97M-V": 7.2}, "spread_in_decades": 1.3}, {"celsius": 700, "log10_per_second": {"r²SCAN+rVV10": 8.3, "HSE06-D3(BJ)": 8.1, "rev-vdW-DF2": 9.2, "RPBE": null, "ωB97M-V": 8.0}, "spread_in_decades": 1.2}]}]}, "states": {"about": "All of these are r²SCAN+rVV10's, unless a key names another method. An atom's number is its place in the cell, and a bonded neighbour is any atom within about 1.3 times the sum of the covalent radii, which at a saddle can be a mere contact. Energies count from the surface before the step, with any arriving gas far away. An imaginary wavenumber is from DFT's curvature along a direction that the optimiser's model gave, so its size is a lower limit. Stiff vibrations are the harmonic ones above 1300 cm⁻¹, of the atoms around the reacting bonds alone. Bader's charges are left out where their basins were doubtful, and on a slab with covalent bonds between like atoms, where their signs can mislead. Löwdin's are on another scale, and are too positive by the electrons that their orbitals miss, as their mean shows. A slab's gap and edges are those of the whole thin slab at its k-points, surface states and underside included, so they aren't the material's own. Those points omit Γ, so they can overstate even the slab's gap, and serve only to compare states. Where a molecule has no bound empty level, its LUMO is a state of its box. The dipole is the whole cell's, and is positive where its positive end is on top.", "in_order": [{"state": "the surface before the step", "is": "a minimum", "lengths_Å": {"Ga14–Cl126": 2.18}, "stiff_vibrations_per_cm": [2203], "bonded_neighbours_Å": {"Ga14": "Cl126 2.18, As31 2.44, As27 2.48, As4 2.49", "Cl126": "Ga14 2.18"}, "loewdin_charges_e": {"Ga14": 0.28, "Cl126": -0.28, "mean of all atoms": 0.03}, "gap_eV": {"r²SCAN+rVV10": 1.56, "HSE06-D3(BJ)": 2.0}, "band_edges_from_the_vacuum_eV": {"r²SCAN+rVV10": {"highest_filled": -5.32, "lowest_empty": -3.76}, "HSE06-D3(BJ)": {"highest_filled": -5.54, "lowest_empty": -3.54}}, "dipole_e_Å": -0.81}, {"state": "the arriving gas", "is": "a molecule of H₂", "lengths_Å": {"H127–H128": 0.74}, "stiff_vibrations_per_cm": [4431], "bonded_neighbours_Å": {"H127": "H128 0.74", "H128": "H127 0.74"}, "loewdin_charges_e": {"H127": 0.04, "H128": 0.04, "mean of all atoms": 0.04}, "homo_lumo_gap_eV": {"r²SCAN+rVV10": 10.91, "HSE06-D3(BJ)": 11.48}}, {"state": "the adsorbed complex", "is": "a minimum off the path, the lowest that was found with the gas whole, which may lie at another site", "energy_eV": -0.11, "lengths_Å": {"H127–H128": 0.75, "H128–Ga17": 2.69, "H127–Ga17": 2.75}, "stiff_vibrations_per_cm": [2200, 4301], "bonded_neighbours_Å": {"Ga17": "As31 2.40, As6 2.40, As35 2.45", "H127": "H128 0.75", "H128": "H127 0.75"}, "loewdin_charges_e": {"Ga17": 0.23, "H127": 0.06, "H128": 0.04, "mean of all atoms": 0.03}, "gap_eV": {"r²SCAN+rVV10": 1.6, "HSE06-D3(BJ)": 2.04}, "dipole_e_Å": -0.78}, {"state": "the path's start", "is": "a minimum", "energy_eV": -0.06, "lengths_Å": {"H128–Cl126": 3.04, "H127–H128": 0.75, "H127–Ga14": 3.91, "Ga14–Cl126": 2.18}}, {"state": "the saddle", "is": "a saddle", "energy_eV": 1.39, "lengths_Å": {"H128–Cl126": 1.95, "H127–H128": 0.82, "H127–Ga14": 1.89, "Ga14–Cl126": 3.35}, "angles_deg": {"H127–H128–Cl126": 175, "Ga14–Cl126–H128": 36}, "imaginary_wavenumber_per_cm": 149, "stiff_vibrations_per_cm": [2194, 3081], "bonded_neighbours_Å": {"Ga14": "H127 1.89, As31 2.40, As27 2.43, As4 2.47", "Cl126": "none", "H127": "H128 0.82, Ga14 1.89", "H128": "H127 0.82"}, "loewdin_charges_e": {"Ga14": 0.25, "Cl126": -0.43, "H127": 0.02, "H128": 0.16, "mean of all atoms": 0.03}, "gap_eV": {"r²SCAN+rVV10": 1.42, "HSE06-D3(BJ)": 1.86}, "dipole_e_Å": -0.51}, {"state": "the path's end", "is": "a minimum", "energy_eV": 0.56, "lengths_Å": {"H128–Cl126": 1.39, "H127–H128": 4.19, "H127–Ga14": 1.55, "Ga14–Cl126": 5.79}, "stiff_vibrations_per_cm": [1556, 1951, 2192], "bonded_neighbours_Å": {"Ga14": "H127 1.55, As31 2.46, As27 2.50, As4 2.50", "Cl126": "H128 1.39, Ga12 2.72", "H127": "Ga14 1.55", "H128": "Cl126 1.39"}, "loewdin_charges_e": {"Ga14": 0.14, "Cl126": -0.12, "H127": -0.07, "H128": 0.2, "mean of all atoms": 0.03}, "gap_eV": {"r²SCAN+rVV10": 1.57, "HSE06-D3(BJ)": 2.01}, "dipole_e_Å": -0.72, "other_bonds_since_the_reactants": "Ga12–Cl126 formed"}, {"state": "the surface after the step", "is": "a minimum", "lengths_Å": {"H127–Ga14": 1.55}, "stiff_vibrations_per_cm": [1957, 2194], "bonded_neighbours_Å": {"Ga14": "H127 1.55, As31 2.45, As4 2.49, As27 2.50", "H127": "Ga14 1.55"}, "loewdin_charges_e": {"Ga14": 0.14, "H127": -0.07, "mean of all atoms": 0.03}, "gap_eV": {"r²SCAN+rVV10": 1.56, "HSE06-D3(BJ)": 2.0}, "band_edges_from_the_vacuum_eV": {"r²SCAN+rVV10": {"highest_filled": -5.22, "lowest_empty": -3.66}, "HSE06-D3(BJ)": {"highest_filled": -5.44, "lowest_empty": -3.44}}, "dipole_e_Å": -0.66}, {"state": "the leaving gas", "is": "a molecule of HCl", "lengths_Å": {"H128–Cl126": 1.28}, "stiff_vibrations_per_cm": [2970], "bonded_neighbours_Å": {"Cl126": "H128 1.28", "H128": "Cl126 1.28"}, "loewdin_charges_e": {"Cl126": -0.19, "H128": 0.28, "mean of all atoms": 0.05}, "homo_lumo_gap_eV": {"r²SCAN+rVV10": 7.77, "HSE06-D3(BJ)": 8.29}}]}, "structures": {"about": "Positions in Å of the reacting groups and the atoms that hold them, with the vacuum along +z. The slab is periodic in its plane, so two bonded atoms may be printed a cell apart. The minima and saddles are r²SCAN+rVV10's.", "the path's start": "As4 8.03 6.84 15.22; Ga12 18.60 6.14 13.80; Ga14 10.07 6.11 14.01; As27 10.08 3.97 12.76; As31 10.14 7.97 12.42; Cl126 11.83 6.19 15.29; H127 9.57 3.82 17.13; H128 10.09 4.33 16.94", "the saddle": "As4 7.97 6.86 15.23; Ga12 18.57 6.14 13.80; Ga14 9.86 6.10 13.84; As27 10.10 3.93 12.76; As31 10.16 8.01 12.41; Cl126 13.19 5.98 13.43; H127 11.11 6.20 15.25; H128 11.76 6.14 14.75", "the path's end": "As4 7.98 6.82 15.20; Ga12 18.34 6.21 13.87; Ga14 10.11 6.11 14.12; As27 10.06 4.00 12.78; As31 10.14 7.94 12.48; Cl126 15.84 6.52 14.89; H127 11.31 6.12 15.10; H128 15.16 7.47 14.13"}, "run_times": ["relaxations with the learned potential PET-MAD and D3(BJ) (126 atoms): 34 s on 8 vCPUs (AMD EPYC).", "search for the step's paths with the learned potential PET-MAD and D3(BJ) (128 atoms): 2,505 s on 16 vCPUs (Intel Xeon).", "r²SCAN+rVV10 relaxation in our DFT code, with the learned potential PET-MAD choosing the steps, 4 runs (126 to 128 atoms): 178 to 246 s each on 16 vCPUs (AMD EPYC, Intel Xeon).", "r²SCAN+rVV10 single point in our DFT code, with a search for lower electronic states, 7 runs (126 to 128 atoms): 255 to 598 s each on 16 vCPUs (AMD EPYC, Intel Xeon).", "r²SCAN+rVV10 relaxation of a molecule in our DFT code, with the learned potential PET-MAD choosing the steps, 2 runs (2 atoms): 15 to 17 s each on 8 vCPUs (AMD EPYC).", "r²SCAN+rVV10 single point of a molecule in our DFT code, with a search for lower electronic states, 2 runs (2 atoms): 16 to 18 s each on 8 vCPUs (AMD EPYC).", "r²SCAN+rVV10 search for saddles and their ends in our DFT code, with the learned potential PET-MAD choosing the steps (128 atoms): 1,074 s on 16 vCPUs (AMD EPYC).", "rev-vdW-DF2 single point of a molecule in our DFT code, with a search for lower electronic states, 2 runs (2 atoms): 9 to 11 s each on 8 vCPUs (AMD EPYC).", "RPBE single point of a molecule in our DFT code, with a search for lower electronic states, 2 runs (2 atoms): 6 to 7 s each on 8 vCPUs (AMD EPYC).", "HSE06-D3(BJ) single point of a molecule in our DFT code, with a search for lower electronic states, 2 runs (2 atoms): 9 to 10 s each on 8 vCPUs (AMD EPYC).", "ωB97M-V single point of a molecule in our DFT code, with a search for lower electronic states, 2 runs (2 atoms): 22 to 29 s each on 8 vCPUs (AMD EPYC).", "rev-vdW-DF2 single point in our DFT code, with a search for lower electronic states (126 atoms): 174 s on 16 vCPUs (AMD EPYC).", "RPBE single point in our DFT code, with a search for lower electronic states (126 atoms): 261 s on 16 vCPUs (Intel Xeon).", "HSE06-D3(BJ) single point in our DFT code, with a search for lower electronic states (126 atoms): 45 s on one H100.", "ωB97M-V single point in our DFT code, with a search for lower electronic states (126 atoms): 103 s on one H100.", "rev-vdW-DF2 single points on 4 structures in our DFT code, with a search for lower electronic states (128 atoms): 685 s on 16 vCPUs (AMD EPYC).", "RPBE single points on 4 structures in our DFT code, with a search for lower electronic states (128 atoms): 562 s on 16 vCPUs (AMD EPYC).", "HSE06-D3(BJ) single points on 4 structures in our DFT code, with a search for lower electronic states (128 atoms): 207 s on one H100.", "ωB97M-V single points on 4 structures in our DFT code, with a search for lower electronic states (128 atoms): 398 s on one H100.", "r²SCAN+rVV10 force constants by finite differences in our DFT code, 5 runs (126 to 128 atoms): 878 to 4,028 s each on 16 vCPUs (AMD EPYC, Intel Xeon).", "r²SCAN+rVV10 force constants by finite differences in our DFT code, 2 runs (2 atoms): 22 s each on 8 vCPUs (AMD EPYC)."]}